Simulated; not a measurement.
{"formula": "ZnV2O6", "space_group": "Pbcn", "property": "point defect", "of": {"defect": "interstitial V"}, "method": {"name": "HSE06 supercell at one k-point, with the atoms held where r²SCAN left them after a search in PBEsol, and corrected for its size", "program": "VASP 6.6.1, with our DFT code for the band gap and the permittivities, and pydefect 0.10.1 for the correction", "known_error": "This sort of defect wasn't checked systematically, but donors' levels deeper than 0.1 eV were 0.3 eV from measured ones on average, and anion vacancies' 0.5 eV."}, "notes": ["Charges from +5 to −1 were calculated, in a supercell of 144 atoms whose images lie 11.1 Å apart. There, at one mean-value k-point, away from Γ, VASP relaxed 31 defect structures with PBEsol, and then, with r²SCAN, the best at each charge that the defect held. A relaxation stops, often at its first step in the second functional, once it is predicted to gain under 4 meV more in the first or 8 meV in the second, and that gain is counted. One that runs out of steps may have up to 50 meV left. The size correction (after Kumagai and Oba) uses a static permittivity of 22 to 34 by axis.", "Only its likeliest places were calculated, so a lower one may have been missed. Only the nearest neighbours are listed, so longer bonds may be left out.", "In such a compound of V, HSE06's gap may be too wide as well as too narrow, and the levels' depths err with it.", "The remaining notes are on the crystal's structure and ground state.", "In our tests on thirteen oxides of pentavalent V, the gap in r²SCAN was from 13% narrower than the measured one to 30% wider, and more often wider."], "caution": "Some of these results are doubtful; see the notes after them.", "values": {"host_band_gap_eV": 3.51, "stable_charges": [5, 4, 2, -1], "further_charges_may_be_stable": true, "transition_levels": [{"charges": "+5/+4", "above_valence_band_eV": 1.64, "below_conduction_band_eV": 1.86}, {"charges": "+4/+2", "above_valence_band_eV": 2.22, "below_conduction_band_eV": 1.29}, {"charges": "+2/-1", "above_valence_band_eV": 2.34, "below_conduction_band_eV": 1.16}]}, "structure": {"cell": {"a": 13.515, "b": 5.589, "c": 4.778}, "sites": [["Zn", "4c", 0, 0.188, 0.25], ["V", "8d", 0.1627, 0.3158, 0.7464], ["O", "8d", 0.0837, 0.1247, 0.5988], ["O", "8d", 0.0984, 0.3997, 0.0516], ["O", "8d", 0.2467, 0.3644, 0.4046]], "relaxed_in": "r²SCAN", "starting_structure": "a calculated one from the Materials Cloud three-dimensional crystals database, as copied in the data set Massive Atomic Diversity"}, "ground_state": {"method": "r²SCAN", "program": "our DFT code", "energy_above_hull_meV_per_atom": 11, "magnetic_order": "none"}, "notes_on_the_results": {"notes": ["VASP then ran HSE06 on seven of the defect's structures and on the perfect cell, with the atoms held. Those are the states that were stable in r²SCAN or might become so, with any other spin that lay lowest in PBEsol but that neither of the two could hold, and the hybrid hasn't tested any other charge. The valence-band top is the perfect cell's highest level, moved by r²SCAN's step from its k-point to the true top, and the gap of 3.5 eV is HSE06's by our DFT code.", "As the Fermi level rises through the gap, the defect's charge goes from +5 to +4, then +2, then −1. (+5/+4) lies 1.64 eV above the valence-band top and 1.86 eV below the conduction-band bottom. (+4/+2) lies 2.22 eV above the valence-band top and 1.29 eV below the conduction-band bottom. It takes more than one electron at once (negative U), and there the charge +3 lies 0.35 eV higher. (+2/−1) lies 2.34 eV above the valence-band top and 1.16 eV below the conduction-band bottom. It takes more than one electron at once, but there the charge +1 lies 0.05 eV higher and 0 lies 0.03 eV higher, so near that a negative U isn't shown.", "Counting from the valence-band top, the study from r²SCAN's energies, in the same gap, has (+5/+4) at 2.02 eV; (+4/+2) at 2.41 eV; (+2/+1) at 2.49 eV; (+1/0) at 2.66 eV; (0/−1) at 3.27 eV.", "At a charge of +2, with three unpaired electrons and 75% of the atoms' spin on three V, it has 6 O at 1.88 to 1.95 Å. At a charge of +4, with one unpaired electron and 84% of the atoms' spin on one V, it has 6 O at 1.82 to 1.95 Å. At a charge of +5, it has 6 O at 1.78 to 1.94 Å. At a charge of −1, with four unpaired electrons and 83% of the atoms' spin on six V, it has 6 O at 1.87 to 1.95 Å.", "At a charge of +3, HSE06 leaves a force of 2.6 eV/Å, net of any in the perfect cell, on an atom of a localised state that misses being stable by 0.35 eV, so that state might gain up to some tenths of an eV by relaxing.", "Where V has a partly filled d or f shell, its levels are less sure, since its structures and spins come from semilocal functionals, and a hybrid too can misplace such a shell. At a charge of +5 the correction for the cell's size is 1.2 eV. It takes the charge as a point, and hasn't been tested here at so high a charge, so what rests on that state is less sure than usual.", "In r²SCAN another spin lay about as low at a charge of +1. The hybrid may not have been run with that spin, so such a charge may be more stable than it seems here.", "The remaining notes are on the crystal's structure and ground state.", "Another structure of this formula, one from the Materials Project in space group C2/m, lies 6 meV per atom below the crystal."]}, "run_times": {"this_property": ["Our DFT code, r²SCAN single point (36 atoms, 24 k-points): 17 s on 4 vCPUs (AMD EPYC).", "Our DFT code, HSE06 single point with band energies (36 atoms, 24 k-points, bands at 6 k-points): 4.4 min on 16 vCPUs (AMD EPYC).", "Our DFT code, r²SCAN single point with band energies (36 atoms, 64 k-points, bands at 4 k-points): 8 s on 16 vCPUs (AMD EPYC).", "Our DFT code, r²SCAN DFPT Γ-point phonons, permittivity and Born charges with their ground state (36 atoms, 40 k-points, further k-points of its own for the field's response): 1.8 min on 16 vCPUs (AMD EPYC).", "pydefect, finite-size charge corrections, 42 runs: 2 to 4 s each on 4 vCPUs, summing to 1.8 min.", "Its runs, timed or not, include those on the perfect crystal, and the semilocal search for the defect's structures."]}}